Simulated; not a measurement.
{"formula": "Sr5P4", "space_group": "Cmce", "property": "refractive index and optical absorption", "method": {"name": "r²SCAN+rVV10 by independent particles, moved to HSE06's gap, without excitons, local fields, phonons or spin–orbit coupling", "program": "dft", "known_error": "In our tests on 54 crystals with direct gaps over 1.2 eV, it missed the refractive index measured below the gap by 3% on average, while Abbe numbers were about a quarter too high, and absorption near the edge was often only half the measured."}, "notes": ["Local fields, which are strong in a molecule or a molecular ion, would lower the index most along its bonds, and can halve the birefringence.", "The onsets share the error of HSE06's gap. In our tests on 150 semiconductors to which it gave 1 to 4 eV, HSE06 missed the measured gap by 0.3 eV on average, and was up to about 1 eV too narrow in ionic ones.", "Coordinates of k are in the reciprocal axes of the conventional cell."], "caution": "Some of these results are doubtful; see the notes after them.", "values": {"refractive_index_at_long_wavelengths": 2.7, "electronic_permittivity": 7.27, "refractive_index_at_589_nm": 3.15, "refractive_index_at_589_nm_by_polarisation": {"along a": 3.09, "along b": 3.14, "along c": 3.22}, "birefringence_at_long_wavelengths": 0.035, "birefringence_at_589_nm": 0.133, "abbe_number": null, "onset_of_direct_absorption_at_1_per_μm_eV": 1.96, "onset_above_band_gap_eV": 0.47, "onset_of_direct_absorption_at_10_per_μm_eV": 2.81, "direct_absorption_at_589_nm_per_μm": 2.7, "efficiency_of_an_ideal_solar_cell_0.5_μm_thick_by_direct_absorption_percent": 17.3}, "structure": {"cell": {"a": 15.725, "b": 7.917, "c": 7.963}, "sites": [["Sr", "4a", 0, 0, 0], ["Sr", "16g", 0.147, 0.1687, 0.3364], ["P", "8d", 0.1964, 0, 0], ["P", "8f", 0, 0.103, 0.6025]], "relaxed_in": "r²SCAN+rVV10", "starting_structure": "a guess, made by putting other elements into another crystal's structure, and relaxing or resizing it with learned potentials"}, "ground_state": {"method": "r²SCAN+rVV10", "program": "dft", "energy_above_hull_meV_per_atom": 0, "magnetic_order": "none"}, "notes_on_the_results": {"notes": ["Every transition is moved up by 0.47 eV, which makes the least direct gap 1.85 eV, as in HSE06. The band gap in HSE06 is 1.49 eV, and without phonons nothing is absorbed between the two.", "The transition across r²SCAN+rVV10's least direct gap, at a point near k = (0, 0.23, 0.18), is forbidden or nearly so: its Kane energy 2|p|²/m is under 0.01 eV. The first transition at that point whose mean Kane energy is 1 eV or more lies 1.14 eV higher.", "The polarisations' onsets lie close together: their spread, from where one reaches 1 per μm to where all do, is 0.06 eV.", "Up to 9 eV, the mean ε₂, smoothed by 0.1 eV, has peaks of 8.7 at 3.5 eV and 13 at 4.5 eV.", "Light of 589 nm lies above the direct gap, so the index there is the real part of a complex one, which we haven't tested and which can change fast with the wavelength. The mean index rises by 0.2869 from 656 to 486 nm, for an Abbe number of 7.5, which doesn't count, since the crystal absorbs at or near those wavelengths.", "Sunlight (AM1.5G) offers 29.4 mA/cm² above the band gap of 1.49 eV, of which a film 500 nm thick on a mirror, with no reflection at its front, absorbs 16.0 by direct transitions. With only the radiative loss of a perfect absorber with that gap, a film's efficiency would be 17.3%. With so indirect a gap a real film also absorbs with a phonon's help, as silicon does, and could be far more efficient.", "The remaining notes are on the crystal's structure and ground state.", "The crystal's relaxation began in space group Pnma with 36 atoms in the primitive cell, and ended within 0.03 Å of the higher symmetry of space group Cmce.", "At its size, the gap in r²SCAN+rVV10 is typically 20 to 40% too narrow, by our tests, and can be under half the real one."]}, "run_times": {"this_property": ["HSE06 single point with band energies (18 atoms, 36 k-points, bands at 5 k-points): 22 s on 32 vCPUs (AMD EPYC).", "r²SCAN+rVV10 single point with independent-particle optics (18 atoms, 36 k-points, 209 bands, k·p interpolation between the k-points): 2.5 min on 4 vCPUs (AMD EPYC).", "r²SCAN+rVV10 single point with independent-particle optics (18 atoms, 36 k-points, 1 k-point for the optics, 78 empty bands): 68 s on 4 vCPUs (AMD EPYC).", "Together these used 26 vCPU-minutes."]}}